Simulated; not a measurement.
{"formula": "Co3(C10H9O2N2)2(C6H4O2N)2(OH)2", "space_group": "P-1", "property": "a calculation that gave no result", "of": {"calculation": "magnetocrystalline anisotropy", "settings": {"functional": "r2SCAN", "self-consistent": false}}, "method": {"name": "magnetocrystalline anisotropy, for the crystal as relaxed in r²SCAN+rVV10", "program": "dft"}, "notes": ["The remaining notes are on the crystal's structure and ground state.", "Without a U, the gap in r²SCAN+rVV10 of a compound with moments on an open d shell can be several times too narrow.", "r²SCAN+rVV10 can choose the wrong magnetic order, or give one to a crystal that really has none."], "caution": "The crystal's structure or ground state is in some doubt; see the notes after the results.", "structure": {"cell": {"a": 8.19, "b": 9.892, "c": 10.139, "alpha": 88.75, "beta": 88.26, "gamma": 69.53}, "sites": [["N", "2i", 0.143, 0.7756, 0.0306], ["N", "2i", 0.3534, 0.8978, 0.4352], ["N", "2i", 0.4784, 0.0343, 0.7076], ["H", "2i", -0.0087, 0.7125, 0.9049], ["H", "2i", 0.0327, 0.728, 0.5998], ["H", "2i", 0.0486, 0.1146, 0.4939], ["H", "2i", 0.036, 0.4797, 0.6658], ["H", "2i", 0.1418, 0.2365, 0.7751], ["H", "2i", 0.1517, 0.4477, 0.9409], ["H", "2i", 0.2356, 0.1915, 0.2507], ["H", "2i", 0.222, 0.5505, 0.5022], ["H", "2i", 0.2743, 0.2249, 0.4137], ["H", "2i", 0.2716, 0.0848, 0.995], ["H", "2i", 0.2636, 0.9078, 0.5114], ["H", "2i", 0.3075, 0.8197, 0.1586], ["H", "2i", 0.4686, 0.5598, 0.2161], ["H", "2i", 0.4815, 0.6169, 0.5578], ["Co", "1a", 0, 0, 0], ["Co", "2i", 0.3565, 0.9179, 0.8045], ["C", "2i", 0.0283, 0.9107, 0.7033], ["C", "2i", 0.053, 0.159, 0.3946], ["C", "2i", 0.0999, 0.6738, 0.9712], ["C", "2i", 0.1661, 0.4048, 0.6429], ["C", "2i", 0.1859, 0.5278, -0.0069], ["C", "2i", 0.2228, 0.2698, 0.7042], ["C", "2i", 0.235, 0.1528, 0.3523], ["C", "2i", 0.2743, 0.7335, 0.1157], ["C", "2i", 0.2722, 0.4459, 0.5508], ["C", "2i", 0.3185, 0.484, 0.0839], ["C", "2i", 0.3635, 0.5897, 0.1466], ["C", "2i", 0.3695, 0.0064, 0.3584], ["C", "2i", 0.3898, 0.1766, 0.6703], ["C", "2i", 0.4096, 0.3261, 0.1098], ["C", "2i", 0.4394, 0.3542, 0.5173], ["C", "2i", 0.4954, 0.2198, 0.5792], ["O", "2i", 0.0511, 0.0482, 0.1904], ["O", "2i", 0.1774, 0.9175, 0.6707], ["O", "2i", 0.2229, 0.0268, 0.9443], ["O", "2i", 0.3634, 0.2358, 0.0527], ["O", "2i", 0.4669, 0.7079, 0.8075]], "relaxed_in": "r²SCAN+rVV10", "starting_structure": "a measured one from the Crystallography Open Database"}, "ground_state": {"method": "r²SCAN+rVV10", "program": "dft", "energy_above_hull_meV_per_atom": 164, "magnetic_order": "ferrimagnetic", "kind_of_order_is_decided_in_this_method": false}, "notes_on_the_results": {"notes": ["The anisotropy is not settled, since the spins' response to spin–orbit coupling comes out unstable. An unstable response may be the method's fault, or the calculated collinear order may be no minimum.", "The remaining notes are on the crystal's structure and ground state.", "The magnetic order is undecided, since the lowest states are too close to rank with confidence.", "The gap depends on the order: in r²SCAN+rVV10 and on the same k-points, another state, with opposed spins and no net moment, has a gap that is 0.06 eV wider."]}, "run_times": {"this_calculation": ["r²SCAN single point with force-theorem magnetic anisotropy, stopped by an error, 2 runs (79 atoms, 18 k-points, spin-polarised): 3.3 to 3.5 min each on 16 vCPUs (AMD EPYC).", "r²SCAN single point with force-theorem magnetic anisotropy, stopped by an error (79 atoms, 18 k-points, spin-polarised): 3.7 min on 32 vCPUs (AMD EPYC).", "Together these used 3.8 vCPU-hours."]}}